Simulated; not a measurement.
{"fragment": "Al(CH3)3F", "formula": "AlC3H9F", "face": "Mo(110)", "about": "Part of a network of reactions for the thermal atomic layer deposition of Mo on itself. The slab was cut from the crystal at rev-vdW-DF2's lattice (a = 3.149 Å), and is 6.7 Å thick, with its lowest 50% of atoms held. In rev-vdW-DF2's tests of this slab with Cl, CO and an adatom, a finer k-mesh than the energies' moved an energy of adsorption by up to 0.03 eV (1.5%), a wider cell (where the site was the same) by 0.02 eV (0.8%), and more held layers by 0.02 eV (0.9%), where the percentages are of those energies' mean size. ", "method": "Plane-wave PAW DFT. rev-vdW-DF2 made the structures and vibrations, from starts that learned potentials proposed, and r²SCAN+rVV10, optB88-vdW and RPBE are single points on those structures. optB88-vdW is close kin to rev-vdW-DF2, so their agreement shows little, and RPBE has no dispersion, so it binds large fragments too weakly. A star marks what is adsorbed. Each fragment is alone in its cell on a clean face, where a film that grows is crowded and rough. Energies are electronic, with no zero-point energy unless they say so. The slab is Mo64, with its lowest 32 atoms held, in a cell of 1.12 nm² by 25 Å, with a dipole correction. Its k-mesh is 2×2 shifted for structures and 3×3 for energies, which are extrapolated from a Gaussian smearing of 0.2 eV. Each energy had a search for lower electronic states. rev-vdW-DF2's also tested for a magnet, and the other methods have spin only where it found one. Free molecules and solids were relaxed in rev-vdW-DF2 too, in cells and meshes of their own, and each method has one cutoff for them and the slab. Atoms count as bonded within 1.22 times the sum of their covalent radii plus 0.1 Å, and hollows of different stacking aren't told apart. Wavenumbers are with the slab held still, so by the reduced mass the stretch of a bond to one of its atoms is too low, by up to about half where that atom is much the lighter.", "search": "The learned potential PET-MAD relaxed 112 starts, which were made by docking it at random sites. It then tried 96 changes to the lowest. Another learned potential relaxed 144 more starts. DFT relaxed 7 of the proposed structures.", "known_errors": ["Against 9 binding energies of H, O and small molecules on Ru, Rh and Ir, derived from measurements, the mean absolute error was 0.33 eV (29% of the mean size) in rev-vdW-DF2, 0.49 (43%) in r²SCAN+rVV10, 0.33 (29%) in optB88-vdW and 0.29 (25%) in RPBE. In rev-vdW-DF2, all of them were too strong. RPBE's error is mostly that of NH₃ and two alkanes, which it binds too weakly or not at all. In rev-vdW-DF2, 7 differences between them of over 0.2 eV (0.61 on average) were 25% off, and 100% had the right sign. So rev-vdW-DF2 missed our pass mark (0.2 eV and 25%, with differences under 50% off and 85% right in sign). Trends between faces are barely tested. No measured case had a halogen, a precursor or a large ligand, or was on Mo or a compound.", "In all 26 whole reactions that were checked against tabulated enthalpies (of metal halides, carbonyls and RuO₄), all four methods put the way from the gaseous precursor to the film too far uphill, by a mean 1.6 to 1.9 eV a molecule (47% to 57% of the mean size). Their spread doesn't show this error, and how it's shared among the steps is unknown.", "A random 75 early fragments were searched again, about three times as hard and from another seed. In rev-vdW-DF2 that found a state over 0.1 eV lower (3% of a mean formation energy) in 6 of them, by at most 0.8 eV. The larger ones among them had had about 50 to 65 starts on PET-MAD, where later ones have 112."], "first_starts_that_became_something_else_on_PET-MAD": {"Al(CH3)2F* + CH3*": 75, "Al(CH3)F* + 2 CH3*": 5, "Al(CH3)3* + F*": 3, "Al(CH3)2* + CH3* + F*": 2, "others": 2}, "formation_energy_eV": {"reaction": "Al(solid) + 3 CH4(g) + HF(g) → Al(CH3)3F* + 2 H2(g)", "rev-vdW-DF2": -0.97, "r²SCAN+rVV10": -1.23, "optB88-vdW": -1.23, "RPBE": 0.58, "range": "1.81 eV, 181% of their mean size (0.26 eV without RPBE)", "signs": "differ, but only by RPBE's"}, "in_rev-vdW-DF2": {"bonded": "Al to 3 Mo; C to 1 Mo (×2); H to 1 Mo (×2); F to 1 Mo", "bonds_to_the_slab_Å": {"Al1–Mo(s)": [3.05, 3.09, 3.21], "C6–Mo(s)": [2.39], "H7–Mo(s)": [2.08], "C10–Mo(s)": [2.44], "H12–Mo(s)": [2.12], "F14–Mo(s)": [2.17]}, "own_bonds_Å": {"Al1–C2": 1.98, "Al1–C6": 2.07, "C6–H7": 1.15, "Al1–C10": 2.06, "Al1–F14": 1.79}, "bader_charge_e": -0.71, "bader_charges_e": {"Al1": 2.34, "C2": -0.66, "C6": -0.75, "C10": -0.76, "F14": -0.86}, "work_function_eV": {"clean": 4.84, "with_it": 4.61}, "d_band_centre_of_the_bonded_atoms_when_clean_eV": -0.21, "largest_move_of_a_slab_atom_Å": 0.15, "wavenumbers_cm-1": "58 72 93 109 111 118 135 168 185 295 312 331 344 351 418 496 529 569 600 608 616 648 670 680 1175 1219 1238 1259 1267 1379 1388 1406 1408 2379 2460 2918 2918 2924 2983 2986 2998 3001", "poses_and_their_eV_above_it_on_the_structures_mesh": [["Al to 3 Mo; C to 1 Mo (×2); H to 1 Mo (×2); F to 1 Mo", 0.0], ["Al to 3 Mo; C to 1 Mo (×2); H to 1 Mo (×2); F to 1 Mo", 0.14]], "structure_Å": "Al1 0.00 0.00 2.76; C2 -0.17 -0.10 4.73; H3 -0.34 -1.13 5.06; H4 -1.03 0.50 5.07; H5 0.72 0.28 5.26; C6 1.61 -1.26 2.49; H7 2.34 -1.72 1.73; H8 1.24 -2.14 3.05; H9 2.31 -0.70 3.13; C10 0.12 2.04 2.51; H11 -0.85 2.32 2.96; H12 0.35 2.89 1.79; H13 0.91 2.21 3.26; F14 -1.54 -0.73 2.22; Mo(s) 1.26 -0.94 0.14; Mo(s) 0.45 1.56 0.14; Mo(s) -1.43 -1.01 0.08"}, "doubts": ["Some of these results are doubtful; see the notes after them."], "notes_on_the_results": {"doubts": ["In DFT 5 of its 7 starts didn't stay whole, and the lowest of those became AlF* + 3 CH3*, so this minimum may be a high and short-lived one, whose energy is no guide to how strongly the face binds it."]}, "run_times": ["a search for a fragment's poses with the learned potential PET-MAD (78 atoms): 481 s on 16 vCPUs (AMD EPYC).", "relaxations with a learned potential, and not DFT (78 atoms): 18 s on one shared H100.", "rev-vdW-DF2 relaxation of a slab, 8 runs (64 to 78 atoms): 29 to 370 s each on 16 vCPUs (AMD EPYC, Intel Xeon).", "rev-vdW-DF2 single point on a slab, with a search for lower electronic states, 3 runs (64 to 78 atoms): 20 to 334 s each on 16 vCPUs (AMD EPYC).", "r²SCAN+rVV10 single point on a slab, with a search for lower electronic states, 2 runs (64 to 78 atoms): 166 to 497 s each on 16 vCPUs (AMD EPYC, Intel Xeon).", "optB88-vdW single point on a slab, with a search for lower electronic states, 2 runs (64 to 78 atoms): 41 to 182 s each on 16 vCPUs (AMD EPYC, Intel Xeon).", "RPBE single point on a slab, with a search for lower electronic states, 2 runs (64 to 78 atoms): 45 to 46 s each on 16 vCPUs (AMD EPYC).", "rev-vdW-DF2 force constants of an adsorbate by finite differences in the DFT code, 3 runs (78 atoms): 429 to 806 s each on 16 vCPUs (AMD EPYC)."]}